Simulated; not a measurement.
{"material": "amorphous Sb₁₆Si₁₆Se₆₈", "family": "infrared chalcogenide glasses", "design": {"base": "Se", "second": "Sb", "second_percent": 16, "third": "Si", "third_percent": 16, "fourth": null, "fourth_percent": 0}, "nominal_atomic_percent": {"Sb": 16.0, "Se": 68.0, "Si": 16.0}, "method": "One cell of this glass, which learned potentials quenched from the melt and DFT then relaxed. One cell's values scatter about the glass's. The melts were cooled under a load, which was chosen to bring six trial glasses near their measured densities. So fast a quench leaves more disorder than a real glass has, and the composition may really crystallise or unmix. VASP then calculated the cells in r²SCAN+rVV10 at one k-point, without spin. A cell counts as relaxed if no force is over 0.15 eV/Å. A learned potential proposes how the ions follow a strain or a field, and directions in which it slides are pinned. That can leave one cell's modulus a fifth too high. The moduli are Voigt's averages, an upper bound. Neighbours are counted within 0.4 Å of the sum of their covalent radii but not across four-membered rings, and their means are over the atoms. The mean bond length averages each kind of bond's median. The formation energy is from the elements' crystals and molecules, whose runs had their own cutoff and k-meshes, with no correction. The electrons' responses are plain r²SCAN's. The spectrum is of independent electrons on a finer mesh, with the empty bands raised by HSE06's shift. Tauc's line is fitted where α is 100,000 to 400,000 per cm. The index is at 1550 nm, from that spectrum alone. The index leaves out the defects' absorption, below the Tauc gap or under 0.25 eV in r²SCAN. A nearly gapless cell's index can be a fifth from the others'.", "check_against_measurements": {"summary": "Against measurements on chalcogenide films and glasses, this method's mean error, and its root-mean-square error in a change, were: density 3% low and 4% (32 cases, and 1 with no value); Young's modulus 14% low and 20% (32 cases); index 7% high and 11% (18 cases); dielectric constant κ 4% high and 24% (8 cases, and 2 with no value); Tauc gap 22% low and 29% (27 cases). Over amorphous materials of all sorts, they were 1% high and 2% for 50 bond lengths, and 1% high and 13% for 53 coordination numbers. Between like materials the Tauc gap did no better than predicting no change. There were too few cases to judge dielectric constant κ. No formation energy or thermal conductivity was compared.", "properties": {"density": {"bar": "met", "least_change_taken_as_resolved": "10%"}, "Young's modulus": {"bar": "missed, with an error in a change of 20%, against a bar of 13% and 44% for predicting no change", "least_change_taken_as_resolved": "22%"}, "refractive index": {"bar": "missed, with an error in a change of 11%, against a bar of 3.5% and 22% for predicting no change", "least_change_taken_as_resolved": "13%"}, "mean bond length": {"bar": "missed, with an error in a change of 2.7% among films, against a bar of 2% and 22% for predicting no change", "least_change_taken_as_resolved": "4%"}, "mean coordination number": {"bar": "missed, with an error in a change of 13% (15% among films), against a bar of 10% and 69% for predicting no change", "least_change_taken_as_resolved": "17%"}}, "failed": {"Tauc gap, between like materials": "an error in a change of 29%, against a bar of 9% and 24% for predicting no change"}}, "atoms_in_the_cell": {"Sb": 16, "Se": 68, "Si": 16}, "density_g_per_cm3": 4.238, "youngs_modulus_gpa": 11.841, "mean_coordination": 2.56, "mean_bond_length_angstrom": 2.441, "formation_energy_ev_per_atom": -0.268, "bulk_modulus_gpa": 12.548, "shear_modulus_gpa": 4.409, "failures": [], "structure_from_the_learned_potential": {"cubic_cell_side_angstrom": 14.495, "positions_angstrom": {"Sb": [[8.492, 9.642, 0.098], [12.65, 7.487, 4.505], [12.245, 11.286, 7.536], [1.312, 1.271, 6.672], [6.877, 13.396, 10.032], [4.168, 11.936, 1.222], [12.831, 6.277, 8.875], [0.508, 6.342, 14.474], [9.588, 14.029, 6.566], [1.992, 10.463, 6.291], [13.928, 3.888, 11.807], [10.335, 0.066, 0.67], [3.301, 8.234, 3.042], [1.39, 6.639, 6.118], [10.036, 4.18, 4.812], [9.837, 7.356, 2.388]], "Se": [[12.197, 6.053, 2.361], [7.72, 0.33, 12.061], [3.662, 8.559, 5.771], [0.27, 2.921, 8.711], [11.784, 1.813, 6.671], [6.825, 3.448, 10.024], [2.82, 8.745, 9.651], [6.457, 8.762, 13.189], [12.436, 7.496, 11.299], [13.614, 12.369, 0.048], [14.138, 13.143, 7.872], [3.015, 10.86, 8.669], [12.326, 5.069, 13.621], [4.816, 6.486, 11.284], [7.01, 13.28, 6.293], [13.401, 5.445, 5.972], [11.323, 12.504, 13.933], [1.193, 5.773, 12.006], [6.748, 12.957, 0.713], [5.808, 10.759, 3.936], [1.816, 0.332, 4.018], [12.256, 12.049, 5.028], [4.355, 12.636, 3.739], [5.544, 2.341, 6.657], [10.069, 7.097, 5.05], [8.652, 6.584, 10.97], [10.176, 12.406, 8.566], [8.365, 5.001, 2.838], [4.87, 2.453, 3.051], [12.057, 0.765, 10.307], [13.653, 1.331, 5.251], [10.831, 7.833, 8.181], [1.514, 10.981, 1.909], [1.874, 10.749, 12.658], [9.219, 3.599, 1.063], [0.081, 2.245, 13.767], [4.626, 0.156, 9.614], [11.288, 4.153, 9.414], [12.473, 0.476, 2.092], [2.9, 14.06, 0.369], [3.397, 3.462, 9.518], [2.787, 7.874, 0.095], [7.567, 8.692, 2.344], [5.283, 6.26, 7.816], [5.583, 11.958, 11.784], [9.11, 12.596, 3.191], [13.77, 8.632, 14.432], [12.388, 2.852, 2.302], [6.551, 9.394, 9.414], [9.549, 9.942, 11.242], [10.791, 2.001, 13.474], [4.43, 0.73, 13.47], [8.464, 4.69, 6.792], [8.586, 1.819, 4.631], [8.788, 1.284, 8.335], [0.993, 13.996, 11.338], [8.986, 10.105, 5.61], [0.135, 8.794, 7.013], [9.88, 7.437, 14.287], [1.043, 7.053, 3.547], [2.437, 3.453, 5.786], [11.343, 9.665, 2.48], [4.094, 4.437, 14.339], [4.758, 6.026, 3.387], [1.728, 3.735, 2.214], [7.211, 2.77, 0.237], [12.939, 11.633, 10.988], [6.366, 4.867, 14.0]], "Si": [[5.226, 2.207, 8.917], [13.648, 13.599, 10.04], [5.121, 4.928, 9.663], [3.934, 4.327, 2.126], [7.665, 8.625, 11.271], [2.697, 2.372, 3.789], [6.109, 13.668, 13.198], [12.604, 2.389, 8.759], [10.458, 10.974, 4.09], [10.429, 7.959, 10.447], [1.306, 9.642, 0.108], [4.893, 7.835, 9.424], [12.581, 2.983, 0.023], [7.815, 2.522, 6.64], [0.128, 12.193, 12.454], [7.67, 11.786, 4.778]]}}, "structure_relaxed_by_dft": {"cubic_cell_side_angstrom": 14.492, "positions_angstrom": {"Sb": [[8.32, 10.32, 0.226], [12.713, 7.475, 4.577], [12.214, 11.206, 7.526], [1.22, 1.107, 6.864], [6.447, 13.422, 9.978], [3.811, 11.873, 1.401], [12.949, 6.19, 8.999], [0.628, 6.169, 0.045], [9.481, 13.839, 6.515], [1.974, 10.496, 6.204], [13.961, 3.782, 11.882], [10.224, 0.019, 0.586], [3.312, 8.147, 3.101], [1.487, 6.62, 6.201], [10.021, 4.067, 4.779], [9.952, 7.208, 2.481]], "Se": [[12.218, 5.962, 2.414], [7.66, 0.057, 12.018], [3.666, 8.571, 5.805], [0.298, 2.755, 8.768], [11.819, 1.548, 6.686], [6.837, 3.584, 9.983], [3.099, 8.993, 9.533], [6.587, 9.217, 13.054], [12.568, 7.434, 11.369], [13.472, 12.237, 14.459], [14.099, 13.097, 7.806], [3.081, 11.094, 8.497], [12.404, 5.022, 13.679], [5.0, 6.775, 11.192], [6.917, 13.061, 6.185], [13.464, 5.454, 6.026], [11.241, 12.576, 13.681], [1.278, 5.629, 12.071], [6.66, 12.64, 0.63], [5.943, 10.506, 3.695], [2.009, 14.439, 3.866], [12.298, 11.976, 5.007], [3.953, 13.079, 3.77], [5.593, 2.281, 6.651], [10.099, 7.019, 5.132], [8.711, 6.75, 10.995], [10.11, 12.268, 8.528], [8.298, 4.973, 2.84], [4.99, 2.345, 3.083], [12.036, 0.642, 10.331], [13.746, 1.821, 5.344], [11.007, 7.758, 8.231], [1.289, 10.906, 1.926], [1.77, 10.555, 12.647], [9.283, 3.613, 1.125], [14.438, 2.038, 13.822], [4.38, 0.537, 9.795], [11.371, 4.073, 9.487], [12.364, 0.336, 2.05], [2.737, 13.854, 0.101], [3.44, 3.932, 9.274], [2.815, 7.825, 0.154], [7.184, 9.031, 2.229], [5.688, 6.553, 7.751], [4.978, 12.134, 11.699], [9.128, 12.505, 3.157], [13.76, 8.403, 0.052], [12.229, 2.694, 2.338], [6.855, 9.688, 9.335], [9.867, 10.026, 11.276], [10.648, 2.055, 13.476], [4.544, 0.726, 13.912], [8.598, 4.572, 6.86], [8.545, 1.743, 4.617], [8.821, 1.13, 8.307], [0.985, 13.884, 11.316], [9.078, 10.003, 5.59], [0.203, 8.767, 7.051], [8.929, 7.56, 0.163], [1.059, 6.929, 3.632], [2.47, 3.139, 5.801], [11.307, 9.591, 2.408], [4.201, 4.472, 14.458], [4.656, 5.898, 3.544], [1.76, 3.461, 2.277], [7.772, 3.993, 13.725], [12.968, 11.505, 10.886], [6.299, 5.622, 14.403]], "Si": [[5.151, 2.439, 8.89], [13.643, 13.509, 10.004], [5.29, 5.219, 9.558], [3.932, 4.197, 2.194], [7.9, 8.881, 11.227], [2.839, 2.124, 3.789], [5.95, 13.564, 13.178], [12.576, 2.259, 8.784], [10.515, 10.905, 4.063], [10.59, 7.98, 10.498], [1.235, 9.509, 0.128], [5.194, 8.125, 9.339], [12.497, 2.909, 0.061], [7.862, 2.429, 6.665], [0.091, 12.075, 12.423], [7.687, 11.587, 4.697]]}}, "run_times": ["melt and quench on a learned NEP in LAMMPS, and an anneal on PET-MAD-S 1.6, 6 runs (100 atoms): 986 to 1,077 s each on 4 vCPUs (AMD EPYC).", "r²SCAN+rVV10 relaxation in VASP, 6 runs (100 atoms): 561 to 1,598 s each on 16 vCPUs (AMD EPYC, Intel Xeon).", "r²SCAN response to a field in VASP, with no result, 3 runs: 99 to 173 s each on 16 vCPUs (AMD EPYC).", "r²SCAN+rVV10 elastic constants in VASP, with no result, 2 runs: 878 to 1,092 s each on 16 vCPUs (AMD EPYC).", "HSE06 levels in VASP, 4 runs (100 atoms): 179 to 365 s each on 16 vCPUs (AMD EPYC).", "r²SCAN optical spectrum in VASP, 4 runs (100 atoms): 449 to 686 s each on 16 vCPUs (AMD EPYC).", "r²SCAN response to a field in VASP (100 atoms): 3,167 s on 16 vCPUs (AMD EPYC).", "r²SCAN+rVV10 force constants in VASP (100 atoms): 693 s on 16 vCPUs (AMD EPYC).", "r²SCAN+rVV10 elastic constants in VASP, 4 runs (100 atoms): 751 to 1,279 s each on 16 vCPUs (AMD EPYC)."]}